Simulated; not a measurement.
{"formula": "Sr2Al6O11", "space_group": "Pnnm", "property": "a calculation that gave no result", "of": {"calculation": "a search for hops corrected by DFT", "settings": {"ion": "Sr", "by": "interstitial", "directions": 1}}, "method": {"name": "a search for hops corrected by DFT, for the crystal as relaxed in r²SCAN", "program": "UPET 0.3.1, and the DFT code"}, "notes": ["The remaining notes are on the crystal's structure and ground state.", "The gap in r²SCAN is typically 20 to 30% too narrow, by our tests."], "structure": {"cell": {"a": 4.883, "b": 21.936, "c": 8.404}, "sites": [["Sr", "4g", 0.0392, 0.1545, 0], ["Sr", "4g", 0.3818, 0.6386, 0], ["Al", "2a", 0, 0, 0], ["Al", "2c", 0, 0.5, 0], ["Al", "4e", 0, 0, 0.3331], ["Al", "8h", 0.0085, 0.4256, 0.321], ["Al", "8h", 0.1191, 0.286, 0.2054], ["O", "4g", 0.062, 0.2966, 0], ["O", "4g", 0.3294, 0.4551, 0], ["O", "4g", 0.3267, 0.0558, 0], ["O", "8h", 0.0033, 0.6537, 0.3187], ["O", "8h", 0.0246, 0.7843, 0.2629], ["O", "8h", 0.1504, 0.9513, 0.163], ["O", "8h", 0.1773, 0.5482, 0.1583]], "relaxed_in": "r²SCAN", "starting_structure": "a measured one from the Crystallography Open Database"}, "ground_state": {"method": "r²SCAN", "program": "dft", "energy_above_hull_meV_per_atom": 0, "magnetic_order": "none"}, "notes_on_the_results": {"notes": ["No barrier is given for interstitial Sr, since one candidate hop's saddle wasn't reached or wasn't sought, and the learned potential's rough energy halfway along it, 0.26 eV in this supercell, leaves open that this hop gives a lower path, once 0.05 eV is allowed for that energy's error. The search ran in the learned potential PET-MAD, in a supercell of 152 atoms that repeats every 9.7 Å, with the crystal's lattice held. The interstitial is made by adding Sr²⁺, against a uniform background charge. As the potential relaxes it, without DFT, the interstitial can rest in several forms. Form A is at (0.58, 0.23, 0.00), with 6 O at 2.43 to 2.55 Å, 2 more O at 2.91 Å, 4 Al at 2.80 to 3.10 Å and 3 Sr at 3.12 to 3.52 Å. Form B, which is 1.01 eV higher, is a pair of Sr atoms 2.79 Å apart that share one Sr2 site. Form C, which is 1.27 eV higher, is at (0.11, 0.38, 0.00), with 4 O at 2.18 to 2.39 Å, 2 more O at 2.60 Å, 5 Al at 2.90 to 2.96 Å and 2 Sr at 2.94 to 3.07 Å. Energies are counted from the interstitial's lowest form, and the potential's values, with the same correction for the cell's size, are in brackets. Those values, all of the potential's other figures below and the lengths of the hops come from structures that the potential relaxed and DFT didn't. The interstitial's hops calculated in r²SCAN are one from form B to form C, in which 2 atoms move together, by 2.61 and 1.44 Å, with its saddle at 1.66 eV (1.61); one from form B to form C, in which 2 atoms move together, by 3.04 and 1.44 Å, at 1.67 eV (1.61). The potential's own energies, on structures that it relaxed and DFT didn't, give 1.61 eV. Taken as they stand, DFT's give a path along a at 1.67 eV, which includes −0.20 eV for the cell's size, from structures that the potential relaxed and DFT didn't. That figure is at best an upper limit, and doesn't count as a value. In the supercell the potential has 1.82 eV for the saddle that limits its own easiest path, and on the same structures, with no atom moved, a second potential, PET-OMat, has 1.72 eV."]}, "run_times": {"this_calculation": ["The learned potential PET-MAD, relaxations and nudged elastic bands for an interstitial's hops, then single points of the smaller cell in PET-OMat (153 atoms, at least 26 paths, minima and saddles relaxed again with 305 atoms): 5.2 h on 16 vCPUs (AMD EPYC).", "The learned potential PET-MAD, finite-difference Hessian to precondition DFT's steps, 3 runs (153 atoms): 3.6 to 3.9 min each on 4 vCPUs (AMD EPYC), summing to 11 min.", "r²SCAN single point, 6 runs (153 atoms, 1 k-point, charged cell): 16 to 22 s each on 16 vCPUs (AMD EPYC), summing to 1.9 min.", "Together these used 85 vCPU-hours."]}}